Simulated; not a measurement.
{"formula": "La3Rh2PtIn3", "space_group": "P-62m", "property": "plasma frequency and Fermi velocity", "method": {"name": "r²SCAN", "program": "The DFT code and BoltzTraP2 26.3.1", "known_error": "In our tests on 28 metals, its plasma frequencies missed the measured ones by 13% in the median and were mostly too high, most of all in the magnets Fe and FeSn, at 1.7 and 2.6 times the measured."}, "notes": ["BoltzTraP2 interpolated the bands from 228 irreducible k-points. The sums over the Fermi surface are at 300 K, without spin–orbit coupling. The plasma frequency is Drude's, unscreened. All electrons are taken to have one mean free path λ, which isn't calculated. Correlations that make electrons heavier are left out."], "values": {"plasma_frequency_eV": 3.21, "rms_fermi_velocity_1e5_m_per_s": 4.19, "resistivity_times_mean_free_path_1e-16_ohm_m2": 21.3, "lowest_plasma_frequency_eV": 2.38, "highest_plasma_frequency_eV": 4.44, "resistivity_times_mean_free_path_along_best_axis_1e-16_ohm_m2": 11.7, "resistivity_times_mean_free_path_along_worst_axis_1e-16_ohm_m2": 35.9}, "structure": {"cell": {"a": 7.647, "c": 4.173}, "sites": [["La", "3f", 0.4144, 0, 0], ["Rh", "2d", "1/3", "2/3", 0.5], ["Pt", "1a", 0, 0, 0], ["In", "3g", 0.7522, 0, 0.5]], "relaxed_in": "r²SCAN", "starting_structure": "a calculated one from the Open Quantum Materials Database"}, "ground_state": {"method": "r²SCAN", "program": "dft", "energy_above_hull_meV_per_atom": 26, "magnetic_order": "none"}, "notes_on_the_results": {"notes": ["The plasma frequency is 2.38 eV in the ab plane and 4.44 along c, with a root mean square of 3.21. On their own k-mesh, these sums have 0.53 states per eV and atom at the Fermi level.", "The resistivity times λ is 35.9 × 10⁻¹⁶ Ω m² in the ab plane and 11.7 along c, with a harmonic mean of 21.3."]}, "run_times": {"this_property": ["r²SCAN single point with band energies (9 atoms, 250 k-points, bands at 42 k-points): 25 s on 4 vCPUs (AMD EPYC).", "r²SCAN single point with band energies, 4 runs (9 atoms, 250 k-points): from 15 s (bands at 108 k-points) to 30 s (bands at 320 k-points) on 16 vCPUs (AMD EPYC), summing to 89 s.", "BoltzTraP2, band interpolation and Boltzmann transport, 3 runs (9 atoms, 7 bands): from 3 s (108 irreducible k-points) to 4 s (228 irreducible k-points) on 4 vCPUs (AMD EPYC), summing to 11 s.", "Together these used 26 vCPU-minutes."]}}